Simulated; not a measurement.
{"formula": "Sc3TiCo4", "space_group": "P4/mmm", "property": "plasma frequency and Fermi velocity", "method": {"name": "r²SCAN", "program": "The DFT code and BoltzTraP2 26.3.1", "known_error": "In our tests on 28 metals, its plasma frequencies missed the measured ones by 13% in the median and were mostly too high, most of all in the magnets Fe and FeSn, at 1.7 and 2.6 times the measured."}, "notes": ["BoltzTraP2 interpolated the bands from 180 irreducible k-points. The sums over the Fermi surface are at 300 K, without spin–orbit coupling. The plasma frequency is Drude's, unscreened. All electrons are taken to have one mean free path λ, which isn't calculated. Correlations that make electrons heavier are left out.", "These are the figures of the magnetic order that is given, and can change much with that order.", "The remaining notes are on the crystal's structure and ground state.", "r²SCAN puts the magnetic metals Cr, Fe and Co too low in energy beside many of their compounds, so one that has been made can seem unstable, most of all where that element is among its competing phases.", "r²SCAN can give a metal moments that are too large, or that the real one lacks, and can choose the wrong order."], "values": {"plasma_frequency_eV": 4.24, "rms_fermi_velocity_1e5_m_per_s": 5.34, "resistivity_times_mean_free_path_1e-16_ohm_m2": 15.4, "lowest_plasma_frequency_eV": 4.1, "highest_plasma_frequency_eV": 4.31, "resistivity_times_mean_free_path_along_best_axis_1e-16_ohm_m2": 14.9, "resistivity_times_mean_free_path_along_worst_axis_1e-16_ohm_m2": 16.5, "spin_polarisation_of_current_percent": 56}, "structure": {"cell": {"a": 3.09, "c": 12.489}, "sites": [["Sc", "1a", 0, 0, 0], ["Sc", "2g", 0, 0, 0.2527], ["Ti", "1b", 0, 0, 0.5], ["Co", "2h", 0.5, 0.5, 0.1285], ["Co", "2h", 0.5, 0.5, 0.389]], "relaxed_in": "r²SCAN", "starting_structure": "a calculated one from the Alexandria database"}, "ground_state": {"method": "r²SCAN", "program": "dft", "energy_above_hull_meV_per_atom": 3, "magnetic_order": "ferrimagnetic"}, "notes_on_the_results": {"notes": ["The plasma frequency is 4.31 eV in the ab plane and 4.10 along c, with a root mean square of 4.24.", "The resistivity times λ is 14.9 × 10⁻¹⁶ Ω m² in the ab plane and 16.5 along c, with a harmonic mean of 15.4.", "The mean plasma frequency is 3.75 eV for the majority spin and 1.98 eV for the minority spin, which add in squares. In these sums the two spins have 0.26 and 0.10 states per eV and atom, with root-mean-square velocities of 5.52 and 4.83 × 10⁵ m/s. With one relaxation time, the current's spin polarisation is 56%, in favour of the majority spin."]}, "run_times": {"this_property": ["r²SCAN single point with band energies, 3 runs (8 atoms, 726 k-points, spin-polarised): from 14 s (bands at 84 k-points) to 19 s (bands at 180 k-points) on 16 vCPUs (AMD EPYC), summing to 51 s.", "BoltzTraP2, band interpolation and Boltzmann transport, 2 runs (8 atoms, 11 bands): 11 s (180 irreducible k-points) and 12 s (84 irreducible k-points) on 4 vCPUs (AMD EPYC).", "Together these used 15 vCPU-minutes."]}}